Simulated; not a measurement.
{"formula": "GdAgSeS", "space_group": "P2_1", "property": "relaxed structure and formation energy", "method": {"name": "r²SCAN", "program": "dft", "known_error": "On compounds other than oxides and halides in our tests, it missed measured formation enthalpies by 0.06 eV per atom and volumes by 1.6% on average. Its competing phases and elements may have used any of our builds. Put on one zero, their energies agreed within 0.13 meV per atom in nine of ten, but about one magnetic run in fifty ended in another state."}, "notes": ["A learned potential took the relaxation's first steps, and DFT finished it. No distortion of lower symmetry was looked for, except any that an order of spins or orbitals brings, so the crystal may be unstable against one.", "The hull is built from a list of measured and predicted phases of these elements, in the same method. Most of those were relaxed by a learned potential and then loosely by DFT, which in a few left the potential's cell as it was.", "In our tests the cohesive energies of 22 transition metals missed by 0.4 eV per atom on average, and a compound carries its elements' errors in proportion.", "Our list of phases has no other structure of this formula, so none was compared.", "Its gap is called direct or indirect in the zone of the magnetic cell, which is twice as large as the crystal's primitive cell and folds its bands.", "The gap in r²SCAN is typically 20 to 30% too narrow, by our tests.", "r²SCAN can choose the wrong magnetic order, or give one to a crystal that really has none."], "structure": {"cell": {"a": 4.237, "b": 6.705, "c": 6.702, "beta": 91.21}, "sites": [["Ag", "2a", 0.0014, 0, 0.2511], ["Gd", "2a", 0.2296, 0.5073, 0.2651], ["Se", "2a", 0.2749, 0.8026, 0.9506], ["S", "2a", 0.2565, 0.2054, 0.5491]], "relaxed_in": "r²SCAN", "before_relaxation": {"source": "a calculated one from the Open Quantum Materials Database", "space_group": "P2_1", "cell": {"a": 4.258, "b": 6.708, "c": 6.709, "beta": 91.37}, "sites": [["Ag", "2a", 0.0007, 0, 0.2502], ["Gd", "2a", 0.2149, 0.5062, 0.2655], ["Se", "2a", 0.2856, 0.8013, 0.9525], ["S", "2a", 0.2648, 0.2052, 0.549]]}}, "values": {"formation_energy_eV_per_atom": -1.468, "energy_above_hull_meV_per_atom": 17, "cohesive_energy_eV_per_atom": 4.56, "band_gap_eV": 1.45, "gap_is_direct": true, "least_direct_gap_eV": 1.45, "density_g_per_cm3": 6.56, "volume_Å3_per_atom": 23.8, "magnetic_order": "antiferromagnetic", "kind_of_order_is_decided_in_this_method": true, "net_moment_μB_per_formula_unit": 0.0, "dimensions_of_bonding": 3, "is_polar": true, "nearest_neighbours_Å": {"Ag–S": 2.64, "Ag–Se": 2.69, "Gd–S": 2.77}, "neighbours": {"Ag": "2 S at 2.64 Å, 2 Se at 2.69 Å and 4 Gd at 3.41 to 3.58 Å", "Gd": "3 S (1 at 2.77, 1 at 2.78 and 1 at 2.82 Å), 3 Se (2 at 2.90 and 1 at 2.92 Å) and 4 Ag at 3.41 to 3.58 Å [GdS₃Se₃ octahedron, angles 83 to 99°]", "Se": "2 Ag at 2.69 Å and 3 Gd (2 at 2.90 and 1 at 2.92 Å)", "S": "2 Ag at 2.64 Å and 3 Gd (1 at 2.77, 1 at 2.78 and 1 at 2.82 Å)"}, "lowest_mixture_of_other_formulas": [{"formula": "Gd2S3", "space_group": "Pnma", "share_of_atoms": 0.417, "formation_energy_eV_per_atom": -2.356, "structure_is_from": "the Materials Project"}, {"formula": "GdAgSe2", "space_group": "P-42_1m", "share_of_atoms": 0.333, "formation_energy_eV_per_atom": -1.409, "structure_is_from": "Alexandria"}, {"formula": "Ag2Se", "space_group": "P2_12_12_1", "share_of_atoms": 0.25, "formation_energy_eV_per_atom": -0.132, "structure_is_from": "the Materials Project"}], "energy_above_that_mixture_meV_per_atom": 17}, "notes_on_the_results": {"notes": ["Through its 2 Se and 2 S, Ag shares edges with 4 Gd, and corners with 4 Ag (Ag–S/Se–Ag 124 to 127°) and 4 Gd. Through its 3 Se and 3 S, Gd shares edges with 4 Ag and 2 Gd, and corners with 4 Ag and 8 Gd (Gd–S/Se–Gd 129 to 138°).", "The formation energy is relative to fcc Ag, ferromagnetic hcp Gd, trigonal Se and orthorhombic S₈."]}, "run_times": {"relaxation_and_ground_state": ["The learned potential PET-OMat, first guess at the structure, which DFT may not use (8 atoms): 6 s on 4 vCPUs (AMD EPYC).", "r²SCAN single point, 13 runs (spin-polarised): from 10 s (8 atoms, 60 k-points, light settings) to 48 s (16 atoms, 36 k-points, light settings) on 4 vCPUs, summing to 6.0 min.", "r²SCAN single point, 7 runs (spin-polarised): from 13 s (16 atoms, 3×3×3 k-mesh, light settings) to 73 s (16 atoms, 96 k-points) on 16 vCPUs, summing to 3.4 min.", "r²SCAN relaxation (8 atoms, 54 k-points, spin-polarised, 6 steps): 15 s on 16 vCPUs (Intel Xeon).", "r²SCAN single point with band energies, 2 runs (16 atoms, 96 k-points, spin-polarised): 43 s (bands at 5 k-points) and 99 s (bands at 80 k-points) on 16 vCPUs (Intel Xeon).", "Together these used 2.0 vCPU-hours."]}}